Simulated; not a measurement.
{"formula": "NbCrP", "space_group": "P-62m", "property": "magnetic moments under pressure", "method": {"name": "r²SCAN, from cells of slightly less and more volume with the shape and atoms relaxed, at 0 K", "program": "dft", "known_error": "In our tests of r²SCAN on three strongly magnetic metals, the net moment's fall with pressure was within 12% of the measured one in two of them, but three times too small in YFe₂, and in 29 crystals whose d ln m/d ln V was 1 or more, another meta-GGA found no magnetic order in half, and typically differed by a factor of two in the rest."}, "notes": ["r²SCAN can give V, Cr or Mn moments that are too large, or that the real metal lacks, and may then make it far too soft. In one test, on ten metals in which a third or more of the atoms were of those elements and had at least 1 μB, three bulk moduli were 24 to 43% below the measured ones, and the rest within 18%.", "The remaining notes are on the crystal's structure and ground state.", "r²SCAN puts the magnetic metals Cr, Fe and Co too low in energy beside many of their compounds, so one that has been made can seem unstable, most of all where that element is among its competing phases.", "r²SCAN can give a metal moments that are too large, or that the real one lacks, and can choose the wrong order."], "caution": "The crystal's structure or ground state is in some doubt; see the notes after the results.", "values": {"log_moment_slope_with_log_volume": 2.98, "hydrostatic_bulk_modulus_GPa": 192}, "structure": {"cell": {"a": 6.364, "c": 3.507}, "sites": [["Nb", "3f", 0.4113, 0, 0], ["Cr", "3g", 0.7542, 0, 0.5], ["P", "1a", 0, 0, 0], ["P", "2d", "1/3", "2/3", 0.5]], "relaxed_in": "r²SCAN", "starting_structure": "a calculated one from the Open Quantum Materials Database"}, "ground_state": {"method": "r²SCAN", "program": "dft", "energy_above_hull_meV_per_atom": 25, "magnetic_order": "antiferromagnetic"}, "notes_on_the_results": {"notes": ["With 2% less and more volume (steps of 0.02 in ln V), and the shape and atoms relaxed, in the same magnetic order, the pressure changes by +4.03 and −3.64 GPa, which is a bulk modulus of 192 GPa. Each 1% of volume changes a by 0.31% and c by 0.38%.", "The integral of the spin density's size, which is 0.79 μB per atom, changes by −5.99% when squeezed and by +5.91% when stretched, so d ln m/d ln V is 2.98.", "The remaining notes are on the crystal's structure and ground state.", "The crystal lies 25 meV per atom above another structure of this formula, one from the Materials Project in space group Pnma.", "A non-collinear magnetic order, of which none was calculated, is likely to be lower.", "In its magnetic order, a distortion strains the crystal by up to 0.3% and shifts atoms by up to 0.03 Å, which is averaged out in the structure that is given."]}, "run_times": {"this_property": ["r²SCAN relaxation in a fixed cell, 6 runs (18 atoms, 360 k-points, spin-polarised): from 51 s (4 steps) to 2.5 min (5 steps) on 16 vCPUs, summing to 8.3 min."]}}